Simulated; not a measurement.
{"title": "W dissolved in ScAl", "series": ["Guests in ScAl, on the Al site", "Guests in ScAl, on the Sc site", "W in intermetallic compounds, on a host atom's site"], "method": "Plane-wave PAW DFT in our DFT code, in a neutral periodic cell of the ideal crystal, of fixed size, at 0 K, with no zero-point energy or spin–orbit coupling. The learned potential PET-OMat-S 1.0 proposed starting structures, and gives none of the values. r²SCAN relaxed them with quicker settings: a 2×2×2 k-mesh, a smearing of 0.2 eV, coarser grids, larger cores for a host's late metals, and plane waves that fade out around 390 eV. r²SCAN's energies are single points at those structures, on a 5×5×5 mesh (interpolated from a coarser one) with that cutoff at 390 eV and a search for lower electronic and magnetic states, and are extrapolated from a smearing of 0.1 eV to none. PBEsol, RPBE and optB86b-vdW gave single points on the coarse mesh, with spin only where r²SCAN has moments and with those structures stretched to each one's own lattice, and take r²SCAN's correction for the mesh.", "definitions": "A solution energy is that of putting one guest atom in the crystal, and is positive where that costs energy. The guest comes from body-centred cubic W. A removed host atom goes to a reservoir at either of two limits. Each is where the host meets that pure element (hexagonal close-packed Sc; face-centred cubic Al) or, if that comes first, where the other element's vacancies cost nothing. Each method has its own limits, which are named as in r²SCAN. These are outer bounds, which ignore antisites, the host's other compounds and any that the guest would form. A relaxation volume is by how much the defect would swell a free crystal, from the cell's pressure. The strain energy is roughly what that swelling would take off the solution energy, and hasn't been taken off. A route's highest saddle includes the making of any vacancy, and so is its activation energy in equilibrium, along its easiest direction. Routes and sites that aren't listed aren't compared, and may be lower.", "known_errors": "These solution energies haven't been checked against measurements. In compounds, activation energies were on average 51% off the measured ones, and 9 of 10 were too high. That misses our mark for the values. In tests, a final mesh 1.6 times as dense moved 9 solution energies by 0.03 eV on average (0.9% of their size, and 0.06 eV at most). Cells of twice the size moved 15 solution energies by 0.05 eV on average (1.4% of their size, and 0.19 eV at most). VASP in our DFT code's place moved 9 solution energies by 0.01 eV on average (0.3% of their size, and 0.03 eV at most).", "doubts": ["Some of these results are doubtful; see the notes after them."], "host": {"name": "ScAl", "structure": "CsCl type", "space_group": "Pm-3m (221)", "r²SCAN lattice constants, Å": [3.371, 3.371, 3.371], "r²SCAN bulk modulus, GPa": 81, "supercell": "108 sites, at least 14.3 Å from their images", "formation energy, eV per atom": {"r²SCAN": -0.49, "PBEsol": -0.47, "RPBE": -0.43, "optB86b-vdW": -0.48}, "r²SCAN mean Bader charges, e": {"Sc": 1.28, "Al": -1.28}, "r²SCAN chemical potentials, in eV from the pure elements'": {"Sc-rich": {"Sc": 0.0, "Al": -0.98}, "Al-rich": {"Sc": -0.98, "Al": 0.0}}}, "sites": {"on the Sc site": {"solution energy, eV": {"against pure Sc": {"r²SCAN": 2.39, "PBEsol": 2.33, "RPBE": 2.17, "optB86b-vdW": 2.31}, "Sc-rich": {"r²SCAN": 2.39, "PBEsol": 2.33, "RPBE": 2.17, "optB86b-vdW": 2.31}, "Al-rich": {"r²SCAN": 1.4, "PBEsol": 1.4, "RPBE": 1.31, "optB86b-vdW": 1.36}}, "agreement": "r²SCAN, PBEsol, RPBE and optB86b-vdW put its value against pure Sc from 2.17 to 2.39 eV, a spread of 9% of r²SCAN's value.", "in r²SCAN": {"guest's nearest atoms' distances, Å": {"Al": [2.64, 2.72, 2.72, 2.73, 2.82, 2.82, 2.82, 2.85], "Sc": [3.06, 3.08, 3.08]}, "guest's Bader charge, e": -2.57, "guest's Bader volume, Å³": 31.1, "guest's moment, μB": 0.0, "relaxation volume, Å³": -6.7, "those distances in the perfect crystal, Å": {"Al": [2.92, 2.92, 2.92, 2.92, 2.92, 2.92, 2.92, 2.92], "Sc": [3.37, 3.37, 3.37, 3.37, 3.37, 3.37]}, "guest's distance from the site, Å": 0.46, "largest move of a host atom, Å": 0.53, "strain energy of the fixed cell, eV": 0.01, "atoms around the guest (x y z from it, Å)": "Al -1.53 -1.53 1.52; Al -1.36 1.95 1.34; Al 1.95 -1.36 1.33; Al -1.34 -1.34 -1.96; Al 1.79 1.79 1.24; Al -1.26 1.77 -1.80; Al 1.77 -1.26 -1.80; Al 1.64 1.64 -1.66; Sc 0.24 0.24 3.04; Sc -3.06 0.23 -0.25; Sc 0.23 -3.06 -0.25"}}, "on the Al site": {"solution energy, eV": {"against pure Al": {"r²SCAN": 0.55, "PBEsol": 0.64, "RPBE": 0.55, "optB86b-vdW": 0.57}, "Sc-rich": {"r²SCAN": -0.43, "PBEsol": -0.3, "RPBE": -0.31, "optB86b-vdW": -0.38}, "Al-rich": {"r²SCAN": 0.55, "PBEsol": 0.64, "RPBE": 0.55, "optB86b-vdW": 0.57}}, "agreement": "r²SCAN, PBEsol, RPBE and optB86b-vdW put its value against pure Al from 0.55 to 0.64 eV, a spread of 16% of r²SCAN's value.", "in r²SCAN": {"guest's nearest atoms' distances, Å": {"Sc": [2.89, 2.89, 2.89, 2.89, 2.89, 2.89, 2.89, 2.89], "Al": [3.28, 3.28, 3.28, 3.28, 3.28, 3.28]}, "guest's Bader charge, e": -2.02, "guest's Bader volume, Å³": 30.1, "guest's moment, μB": 0.0, "relaxation volume, Å³": -1.2, "those distances in the perfect crystal, Å": {"Sc": [2.92, 2.92, 2.92, 2.92, 2.92, 2.92, 2.92, 2.92], "Al": [3.37, 3.37, 3.37, 3.37, 3.37, 3.37]}, "guest's distance from the site, Å": 0.0, "largest move of a host atom, Å": 0.1, "strain energy of the fixed cell, eV": 0.0, "atoms around the guest (x y z from it, Å)": "Sc 1.67 -1.67 -1.67; Sc 1.67 1.67 1.67; Sc 1.67 -1.67 1.67; Sc -1.67 -1.67 1.67; Sc 1.67 1.67 -1.67; Sc -1.67 1.67 1.67; Sc -1.67 1.67 -1.67; Sc -1.67 -1.67 -1.67; Al 0.00 3.28 0.00; Al 3.28 0.00 0.00; Al -3.28 0.00 0.00; Al 0.00 -3.28 0.00; Al 0.00 0.00 -3.28; Al 0.00 0.00 3.28"}}}, "compared": {"Sc-rich": {"lowest of these sites": {"r²SCAN": "Al site", "PBEsol": "Al site", "RPBE": "Al site", "optB86b-vdW": "Al site"}, "each route's highest saddle over the guest on its lowest site, eV": {"by Sc vacancies": {"r²SCAN": 5.36, "PBEsol": 5.19, "RPBE": 4.66, "optB86b-vdW": 5.11}, "by Al vacancies": {"r²SCAN": 3.56, "PBEsol": 3.56, "RPBE": 3.13, "optB86b-vdW": 3.45}}, "lowest of these routes": {"r²SCAN": "by Al vacancies", "PBEsol": "by Al vacancies", "RPBE": "by Al vacancies", "optB86b-vdW": "by Al vacancies"}}, "Al-rich": {"lowest of these sites": {"r²SCAN": "Al site", "PBEsol": "Al site", "RPBE": "Al site", "optB86b-vdW": "Al site"}, "each route's highest saddle over the guest on its lowest site, eV": {"by Sc vacancies": {"r²SCAN": 2.41, "PBEsol": 2.39, "RPBE": 2.06, "optB86b-vdW": 2.25}, "by Al vacancies": {"r²SCAN": 4.54, "PBEsol": 4.5, "RPBE": 4.0, "optB86b-vdW": 4.4}}, "lowest of these routes": {"r²SCAN": "by Sc vacancies", "PBEsol": "by Sc vacancies", "RPBE": "by Sc vacancies", "optB86b-vdW": "by Sc vacancies"}}}, "notes_on_the_results": {"doubts": ["The route by Sc vacancies has doubts, which its own record lists.", "The route by Al vacancies has doubts, which its own record lists."]}, "run_times": ["r²SCAN relaxation of the perfect supercell, in our DFT code (108 atoms): 83 s on 16 vCPUs (AMD EPYC).", "r²SCAN single points at the full cutoff, on the fine mesh with a search for lower electronic states, and on the coarse mesh, in our DFT code, 3 runs (108 atoms): 26 to 35 s each on one H100.", "single points in PBEsol, RPBE, optB86b-vdW, in our DFT code, 3 runs (108 atoms): 13 to 21 s each on one H100.", "relaxations of a reference crystal or molecule in each functional, in our DFT code, 8 runs (1 to 2 atoms): 4 to 22 s each on 8 vCPUs (AMD EPYC, Intel Xeon).", "a search for single sites' forms with the learned potential PET-OMat-S 1.0, which only proposes structures, 2 runs (108 atoms): 113 to 125 s each on 4 vCPUs (AMD EPYC).", "r²SCAN relaxations of one site, in our DFT code, 2 runs (108 atoms): 159 to 480 s each on 8 vCPUs (AMD EPYC 9755)."]}